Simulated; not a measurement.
{"material": "amorphous Ti₀.₈Mg₀.₂O₁.₅₄N₀.₁₇ on 4H-SiC", "family": "amorphous insulators on GaN and silicon carbide", "design": {"channel": "4H-SiC", "host": "Ti", "guest": "Mg", "share": 0.2, "nitrogen": 0.1}, "what": "one cell of amorphous Ti₀.₈Mg₀.₂O₁.₅₄N₀.₁₇", "formula": "Mg8Ti32N6O63", "method": "Quenched from the melt with the learned potential PET-MAD, which also gave the vibrations, and relaxed with its cell in r²SCAN (our DFT code). The gap with vibrations is from one snapshot, so its difference from the gap at rest is noisy. A gap is at Γ. It passes over one filled level for every 20 anions, and up to as many empty ones that are spread over fewer than ten atoms. The optical permittivity is from r²SCAN in VASP.", "check_against_measurements": {"summary": "Barriers for holes were compared with 18 photoemission values from three groups, mostly of simple oxides on GaN. A change of insulator within one group's values was 0.63 eV off, against 1.03 eV for predicting no change, but among the metal oxides alone it was hardly better than predicting no change. Barriers for electrons failed the same check (1.6 eV off, no better than no change), and oxynitrides, the interface's own dipole and the other properties are unchecked.", "properties": {"barrier for holes": {"bar": "missed, with an error in a change of 0.63 eV, where 0.5 was allowed and predicting no change gives 1.03", "least_change_taken_as_resolved": "0.65 eV"}}, "failed": {"barrier for electrons": "an error in a change of 1.63 eV, against a bar of 0.50 and 1.60 for predicting no change"}}, "known_limit": "Against 12 measured cases on GaN and SiC, ten of this method's conduction edges were within about 0.8 eV, as often high as low. MgO's was about 3 eV too low, and that of an oxide of Al and Ti 1.5 eV too high. So a change in the barrier for electrons between insulators was no better than predicting none.", "caveats": ["By our own rule, a cell is partly crystallised if its cations' strongest Bragg peak is over half a perfect crystal's. Glassy ones have 0.15 to 0.4 of it, and some lie between.", "The hybrid's gaps of these glasses can miss those of real films by about 2 eV either way. Silica's is 9.9 eV against a measured 8.9 (Afanas'ev and Stesmans, 2000), and MgO's barriers on GaN are 2.3 eV for holes and 0.1 for electrons, against a measured 1.2 and 2.8 (Supardan and colleagues, 2019)."], "quench_ps": 14.1, "partly_crystallised": false, "gap_ev": {"r2scan": 2.982, "hse06": 4.045, "dielectric_dependent_pbe0": 4.573, "dielectric_dependent_pbe0_with_vibrations": 4.223}, "cations": {"Mg": {"anions_around": 4.875, "median_bond_angstrom": 2.046}, "Ti": {"anions_around": 5.219, "median_bond_angstrom": 1.928}}, "largest_force_left_ev_angstrom": 0.035, "structure_from_learned_potential": {"lattice_angstrom": [[11.117, 0.0, 0.0], [0.0, 11.117, 0.0], [0.0, 0.0, 11.117]], "sites_fractional": [["Mg", 0.923, 0.7722, 0.7335], ["O", 0.8364, 0.831, 0.5932], ["Ti", 0.5742, 0.0573, 0.9227], ["O", 0.5517, 0.6026, 0.2658], ["O", 0.7499, 0.4546, 0.2714], ["O", 0.5429, 0.7425, 0.9084], ["O", 0.8526, 0.9716, 0.126], ["O", 0.9406, 0.5623, 0.6343], ["O", 0.2684, 0.8079, 0.2842], ["Mg", 0.3513, 0.4805, 0.0704], ["O", 0.0379, 0.166, 0.4201], ["O", 0.6412, 0.9538, 0.5417], ["O", 0.0526, 0.3546, 0.5944], ["O", 0.3215, 0.4086, 0.6901], ["Ti", 0.8242, 0.9892, 0.2747], ["Ti", 0.818, 0.7386, 0.4604], ["O", 0.9437, 0.5964, 0.0186], ["O", 0.3121, 0.5438, 0.2344], ["Ti", 0.9601, 0.4269, 0.7252], ["Ti", 0.2709, 0.8428, 0.1196], ["Ti", 0.2688, 0.0456, 0.871], ["O", 0.7759, 0.1963, 0.4599], ["O", 0.8475, 0.3252, 0.6567], ["O", 0.8663, 0.936, 0.8034], ["O", 0.9379, 0.0873, 0.6148], ["O", 0.2103, 0.9898, 0.4473], ["O", 0.4967, 0.1726, 0.0646], ["Ti", 0.7498, 0.9865, 0.6625], ["O", 0.9047, 0.3741, 0.4129], ["Ti", 0.0095, 0.0249, 0.7706], ["O", 0.2003, 0.5425, 0.9834], ["O", 0.6934, 0.2482, 0.1591], ["N", 0.3163, 0.303, 0.4182], ["O", 0.5969, 0.2691, 0.3637], ["Ti", 0.9218, 0.2434, 0.5267], ["Ti", 0.6109, 0.3121, 0.019], ["Ti", 0.4872, 0.9649, 0.6596], ["O", 0.6169, 0.9357, 0.0138], ["O", 0.2277, 0.1817, 0.5817], ["O", 0.0628, 0.7084, 0.8184], ["O", 0.5825, 0.3309, 0.8488], ["Ti", 0.7649, 0.2963, 0.3149], ["O", 0.7314, 0.4327, 0.0243], ["Ti", 0.0449, 0.2092, 0.2351], ["Ti", 0.2573, 0.5163, 0.8221], ["O", 0.3803, 0.727, 0.0935], ["O", 0.5578, 0.5601, 0.7054], ["O", 0.7415, 0.8354, 0.3463], ["N", 0.1673, 0.4859, 0.449], ["Ti", 0.4621, 0.6811, 0.791], ["Mg", 0.7012, 0.836, 0.8821], ["O", 0.236, 0.1892, 0.9714], ["Ti", 0.08, 0.2436, 0.9118], ["Ti", 0.2933, 0.8369, 0.4487], ["Mg", 0.8441, 0.1417, 0.0567], ["O", 0.7046, 0.1657, 0.9417], ["O", 0.0917, 0.3594, 0.2529], ["Ti", 0.7996, 0.5747, 0.9536], ["Ti", 0.6087, 0.208, 0.5396], ["O", 0.785, 0.6884, 0.8243], ["Ti", 0.586, 0.9117, 0.3711], ["N", 0.6227, 0.9629, 0.7723], ["O", 0.8236, 0.461, 0.8218], ["Ti", 0.0046, 0.5029, 0.4712], ["Ti", 0.4045, 0.6757, 0.2752], ["N", 0.2878, 0.6714, 0.78], ["N", 0.4681, 0.1217, 0.5655], ["O", 0.1294, 0.7855, 0.0673], ["Ti", 0.5544, 0.1621, 0.2381], ["Ti", 0.2273, 0.3458, 0.5576], ["O", 0.9362, 0.1754, 0.8523], ["O", 0.3111, 0.9812, 0.034], ["Mg", 0.747, 0.5701, 0.6848], ["O", 0.0611, 0.9117, 0.6479], ["O", 0.7067, 0.6361, 0.5215], ["O", 0.0922, 0.3968, 0.8331], ["Ti", 0.0861, 0.6618, 0.9733], ["Mg", 0.535, 0.6564, 0.5417], ["Ti", 0.3307, 0.1345, 0.4623], ["Mg", 0.5566, 0.7835, 0.0848], ["Ti", 0.4915, 0.4081, 0.7372], ["Ti", 0.0481, 0.011, 0.4908], ["O", 0.6985, 0.6557, 0.0694], ["O", 0.4088, 0.498, 0.8822], ["O", 0.1334, 0.9331, 0.8579], ["O", 0.3981, 0.6856, 0.4374], ["Ti", 0.3104, 0.1645, 0.1286], ["O", 0.3072, 0.3205, 0.1557], ["O", 0.1712, 0.1127, 0.2054], ["Ti", 0.1958, 0.8168, 0.7247], ["O", 0.9541, 0.9415, 0.3824], ["N", 0.6504, 0.038, 0.2867], ["O", 0.0068, 0.2279, 0.0628], ["O", 0.4303, 0.0826, 0.8346], ["Mg", 0.7629, 0.2585, 0.7983], ["O", 0.7018, 0.1499, 0.669], ["O", 0.3187, 0.9303, 0.7247], ["O", 0.5674, 0.3528, 0.6045], ["O", 0.2095, 0.7672, 0.5677], ["Ti", 0.2398, 0.4114, 0.312], ["O", 0.9451, 0.6454, 0.4112], ["O", 0.8764, 0.1665, 0.2507], ["Ti", 0.6499, 0.5229, 0.1658], ["O", 0.4337, 0.9184, 0.474], ["O", 0.5106, 0.8278, 0.255], ["O", 0.3999, 0.1146, 0.28], ["O", 0.4955, 0.7818, 0.664], ["O", 0.144, 0.1384, 0.7887], ["O", 0.5211, 0.4258, 0.1003]]}, "structure_after_r2scan": {"lattice_angstrom": [[11.124, -0.02, -0.17], [-0.02, 11.24, 0.377], [-0.17, 0.377, 11.312]], "sites_fractional": [["Mg", 0.9273, 0.7613, 0.7422], ["O", 0.8507, 0.8271, 0.598], ["Ti", 0.5892, 0.0335, 0.9014], ["O", 0.5173, 0.6152, 0.1813], ["O", 0.7236, 0.462, 0.2615], ["O", 0.5214, 0.7181, 0.9128], ["O", 0.861, 0.9953, 0.1481], ["O", 0.9396, 0.5542, 0.6409], ["O", 0.2601, 0.8067, 0.2908], ["Mg", 0.3552, 0.4957, 0.0924], ["O", 0.0416, 0.1918, 0.4228], ["O", 0.6608, 0.954, 0.5383], ["O", 0.0447, 0.3474, 0.6084], ["O", 0.3151, 0.395, 0.6873], ["Ti", 0.8297, 0.0059, 0.2914], ["Ti", 0.8286, 0.7428, 0.4689], ["O", 0.9602, 0.5668, 0.9934], ["O", 0.295, 0.5579, 0.2419], ["Ti", 0.953, 0.4065, 0.7352], ["Ti", 0.2326, 0.8498, 0.1296], ["Ti", 0.267, 0.0614, 0.9108], ["O", 0.7769, 0.1913, 0.4618], ["O", 0.8295, 0.3314, 0.6423], ["O", 0.8978, 0.936, 0.7948], ["O", 0.9635, 0.0996, 0.6208], ["O", 0.2285, 0.9924, 0.4428], ["O", 0.4796, 0.1874, 0.0866], ["Ti", 0.7589, 0.9774, 0.6692], ["O", 0.8935, 0.3844, 0.4151], ["Ti", 0.037, 0.011, 0.7561], ["O", 0.2234, 0.5514, 0.9765], ["O", 0.6832, 0.2521, 0.1622], ["N", 0.3086, 0.3075, 0.4288], ["O", 0.5967, 0.2704, 0.368], ["Ti", 0.9134, 0.249, 0.5352], ["Ti", 0.5921, 0.3, 0.018], ["Ti", 0.5054, 0.9309, 0.63], ["O", 0.6165, 0.9142, 0.0061], ["O", 0.2195, 0.1652, 0.5844], ["O", 0.08, 0.7192, 0.8194], ["O", 0.5729, 0.3142, 0.8465], ["Ti", 0.7594, 0.3073, 0.3187], ["O", 0.7246, 0.4268, 0.0169], ["Ti", 0.0384, 0.2298, 0.2445], ["Ti", 0.2595, 0.5091, 0.8167], ["O", 0.3502, 0.7597, 0.0919], ["O", 0.563, 0.5398, 0.6933], ["O", 0.7584, 0.8453, 0.3505], ["N", 0.1549, 0.4785, 0.4575], ["Ti", 0.4677, 0.6555, 0.7842], ["Mg", 0.6829, 0.793, 0.8946], ["O", 0.2424, 0.2154, 0.983], ["Ti", 0.0712, 0.2621, 0.9274], ["Ti", 0.2988, 0.8351, 0.4492], ["Mg", 0.8274, 0.1616, 0.0781], ["O", 0.7001, 0.1541, 0.947], ["O", 0.0836, 0.38, 0.2477], ["Ti", 0.8074, 0.5558, 0.9398], ["Ti", 0.6128, 0.1975, 0.5421], ["O", 0.7854, 0.6816, 0.8155], ["Ti", 0.5975, 0.902, 0.3644], ["N", 0.6325, 0.9382, 0.7692], ["O", 0.8074, 0.4554, 0.8108], ["Ti", 0.9941, 0.5053, 0.4839], ["Ti", 0.3954, 0.6854, 0.2693], ["N", 0.2972, 0.66, 0.756], ["N", 0.4745, 0.1051, 0.5575], ["O", 0.1023, 0.7759, 0.0693], ["Ti", 0.55, 0.1673, 0.2483], ["Ti", 0.2161, 0.3339, 0.5636], ["O", 0.9276, 0.2616, 0.8451], ["O", 0.2736, 0.9999, 0.066], ["Mg", 0.7507, 0.5683, 0.6786], ["O", 0.0895, 0.9203, 0.6377], ["O", 0.7104, 0.6416, 0.5157], ["O", 0.103, 0.41, 0.8333], ["Ti", 0.0948, 0.6555, 0.9697], ["Mg", 0.5391, 0.6435, 0.5383], ["Ti", 0.3328, 0.139, 0.4653], ["Mg", 0.5298, 0.7775, 0.0811], ["Ti", 0.4869, 0.3942, 0.728], ["Ti", 0.0721, 0.0377, 0.4927], ["O", 0.7165, 0.6507, 0.042], ["O", 0.4165, 0.4904, 0.8593], ["O", 0.187, 0.932, 0.8397], ["O", 0.4069, 0.6735, 0.4273], ["Ti", 0.3034, 0.1895, 0.1462], ["O", 0.3055, 0.3401, 0.1749], ["O", 0.1657, 0.1382, 0.2239], ["Ti", 0.2195, 0.8154, 0.713], ["O", 0.9665, 0.9706, 0.3965], ["N", 0.6493, 0.0405, 0.2892], ["O", 0.996, 0.2338, 0.0691], ["O", 0.4253, 0.0646, 0.872], ["Mg", 0.7488, 0.2631, 0.796], ["O", 0.7111, 0.1378, 0.6771], ["O", 0.3492, 0.9077, 0.6798], ["O", 0.5593, 0.3313, 0.6044], ["O", 0.2084, 0.7625, 0.5548], ["Ti", 0.2271, 0.4231, 0.3225], ["O", 0.9493, 0.6511, 0.4177], ["O", 0.8697, 0.1888, 0.2597], ["Ti", 0.644, 0.5238, 0.1317], ["O", 0.4578, 0.8926, 0.4665], ["O", 0.5167, 0.8233, 0.2532], ["O", 0.3958, 0.126, 0.2952], ["O", 0.5219, 0.7577, 0.659], ["O", 0.1142, 0.1335, 0.8366], ["O", 0.514, 0.4238, 0.0757]]}, "run_times": ["r²SCAN and HSE06 on the channel's crystal in our DFT code (8 atoms): 8 s on 16 vCPUs (Intel Xeon).", "melt, quench and vibrations of the glass with PET-MAD, 6 runs (109 atoms): 1,900 to 3,151 s each on 4 vCPUs (AMD EPYC).", "r²SCAN relaxation of the glass in our DFT code, 6 runs (109 atoms): 133 to 521 s each on 16 vCPUs (AMD EPYC, Intel Xeon).", "levels of the glass in our DFT code, once with HSE06 and twice with dielectric-dependent PBE0, 6 runs (109 atoms): 459 to 839 s each on 16 vCPUs (AMD EPYC, Intel Xeon).", "melt and quench of the insulator on the channel with PET-MAD, 10 runs (288 atoms): 642 to 1,975 s each on 16 vCPUs (AMD EPYC, Intel Xeon).", "r²SCAN relaxation of the stack in our DFT code, 10 runs (384 atoms): 192 to 685 s each on 16 vCPUs (AMD EPYC, Intel Xeon)."]}